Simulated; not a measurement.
{"material": "amorphous La₀.₅Sc₀.₅O₁.₂₉N₀.₁₄ on GaN", "family": "amorphous insulators on GaN and silicon carbide", "design": {"channel": "GaN", "host": "Sc", "guest": "La", "share": 0.5, "nitrogen": 0.1}, "what": "one periodic stack of amorphous La₀.₅Sc₀.₅O₁.₂₉N₀.₁₄ and GaN(0001), with two interfaces", "formula": "Ga120La21Sc21H18N126O63", "method": "Quenched from the melt with the learned potential PET-MAD, and partly relaxed in r²SCAN with the channel's inner planes held. The barriers use this stack's line-up, HSE06 edges for the channel, and dielectric-dependent PBE0 edges for the vibrating glass. The channel is two mirrored halves, whose backs are capped with hydrogen and face each other across a gap.", "check_against_measurements": {"summary": "Barriers for holes were compared with 18 photoemission values from three groups, mostly of simple oxides on GaN. A change of insulator within one group's values was 0.63 eV off, against 1.03 eV for predicting no change, but among the metal oxides alone it was hardly better than predicting no change. Barriers for electrons failed the same check (1.6 eV off, no better than no change), and oxynitrides, the interface's own dipole and the other properties are unchecked.", "properties": {"barrier for holes": {"bar": "missed, with an error in a change of 0.63 eV, where 0.5 was allowed and predicting no change gives 1.03", "least_change_taken_as_resolved": "0.65 eV"}}, "failed": {"barrier for electrons": "an error in a change of 1.63 eV, against a bar of 0.50 and 1.60 for predicting no change"}}, "known_limit": "Against 12 measured cases on GaN and SiC, ten of this method's conduction edges were within about 0.8 eV, as often high as low. MgO's was about 3 eV too low, and that of an oxide of Al and Ti 1.5 eV too high. So a change in the barrier for electrons between insulators was no better than predicting none.", "caveats": ["By our own rule, a cell is partly crystallised if its cations' strongest Bragg peak is over half a perfect crystal's. Glassy ones have 0.15 to 0.4 of it, and some lie between.", "The hybrid's gaps of these glasses can miss those of real films by about 2 eV either way. Silica's is 9.9 eV against a measured 8.9 (Afanas'ev and Stesmans, 2000), and MgO's barriers on GaN are 2.3 eV for holes and 0.1 for electrons, against a measured 1.2 and 2.8 (Supardan and colleagues, 2019)."], "against_photoemission": "This very pair wasn't compared. In the check's La₂O₃ on GaN, the barrier for holes is 0.97 eV below one group's measured value. Nitrogen moves the valence edge, and this design may miss by another amount.", "quench_ps": 13.8, "partly_crystallised": false, "strongest_bragg_peak_of_the_cations": 0.421, "barriers_ev": {"electrons": 1.944, "holes": -0.662}, "r2scan_gap_at_one_k_point_ev": 1.303, "largest_force_left_ev_angstrom": 0.154, "structure_from_learned_potential": {"lattice_angstrom": [[9.567, 5.524, 0.0], [-9.567, 5.524, 0.0], [0.0, 0.0, 47.064]], "sites_fractional": [["Ga", 0.9938, 0.488, 0.5964], ["Ga", 0.1731, 0.845, 0.5954], ["Ga", 0.0047, 0.007, 0.6004], ["Ga", 0.1794, 0.3379, 0.6022], ["Ga", 0.3255, 0.6782, 0.5958], ["Ga", 0.3529, 0.1712, 0.5989], ["Ga", 0.5046, 0.5084, 0.5969], ["Ga", 0.6693, 0.8396, 0.5904], ["Ga", 0.5231, 0.0095, 0.5949], ["Ga", 0.6638, 0.3404, 0.5834], ["Ga", 0.846, 0.6756, 0.598], ["Ga", 0.8151, 0.1562, 0.5965], ["N", 0.1529, 0.6645, 0.5819], ["N", 0.3484, 0.0044, 0.5832], ["N", 0.1782, 0.1694, 0.5864], ["N", 0.3358, 0.5098, 0.5843], ["N", 0.5012, 0.8338, 0.5806], ["N", 0.4977, 0.3425, 0.5807], ["N", 0.6757, 0.6731, 0.5835], ["N", 0.839, 0.0039, 0.5823], ["N", 0.6714, 0.1791, 0.5778], ["N", 0.8357, 0.5056, 0.5822], ["N", 0.0039, 0.8433, 0.583], ["N", 0.9992, 0.3219, 0.5856], ["Ga", 0.1649, 0.6667, 0.5408], ["Ga", 0.3352, 0.0009, 0.5413], ["Ga", 0.1679, 0.1672, 0.5433], ["Ga", 0.3325, 0.5008, 0.5422], ["Ga", 0.4987, 0.8325, 0.5396], ["Ga", 0.4953, 0.3336, 0.5392], ["Ga", 0.6678, 0.6662, 0.5409], ["Ga", 0.8363, 0.0017, 0.5405], ["Ga", 0.6673, 0.1654, 0.5378], ["Ga", 0.8379, 0.5044, 0.5397], ["Ga", 0.0005, 0.8356, 0.5416], ["Ga", 0.0009, 0.3313, 0.5425], ["N", 0.0, 0.5, 0.5274], ["N", 0.1667, 0.8333, 0.5274], ["N", 0.0, 0.0, 0.5274], ["N", 0.1667, 0.3333, 0.5274], ["N", 0.3333, 0.6667, 0.5274], ["N", 0.3333, 0.1667, 0.5274], ["N", 0.5, 0.5, 0.5274], ["N", 0.6667, 0.8333, 0.5274], ["N", 0.5, 0.0, 0.5274], ["N", 0.6667, 0.3333, 0.5274], ["N", 0.8333, 0.6667, 0.5274], ["N", 0.8333, 0.1667, 0.5274], ["Ga", 0.0, 0.5, 0.4858], ["Ga", 0.1667, 0.8333, 0.4858], ["Ga", 0.0, 0.0, 0.4858], ["Ga", 0.1667, 0.3333, 0.4858], ["Ga", 0.3333, 0.6667, 0.4858], ["Ga", 0.3333, 0.1667, 0.4858], ["Ga", 0.5, 0.5, 0.4858], ["Ga", 0.6667, 0.8333, 0.4858], ["Ga", 0.5, 0.0, 0.4858], ["Ga", 0.6667, 0.3333, 0.4858], ["Ga", 0.8333, 0.6667, 0.4858], ["Ga", 0.8333, 0.1667, 0.4858], ["N", 0.1667, 0.6667, 0.4722], ["N", 0.3333, 1.0, 0.4722], ["N", 0.1667, 0.1667, 0.4722], ["N", 0.3333, 0.5, 0.4722], ["N", 0.5, 0.8333, 0.4722], ["N", 0.5, 0.3333, 0.4722], ["N", 0.6667, 0.6667, 0.4722], ["N", 0.8333, 1.0, 0.4722], ["N", 0.6667, 0.1667, 0.4722], ["N", 0.8333, 0.5, 0.4722], ["N", 0.0, 0.8333, 0.4722], ["N", 1.0, 0.3333, 0.4722], ["Ga", 0.1667, 0.6667, 0.4306], ["Ga", 0.3333, 1.0, 0.4306], ["Ga", 0.1667, 0.1667, 0.4306], ["Ga", 0.3333, 0.5, 0.4306], ["Ga", 0.5, 0.8333, 0.4306], ["Ga", 0.5, 0.3333, 0.4306], ["Ga", 0.6667, 0.6667, 0.4306], ["Ga", 0.8333, 1.0, 0.4306], ["Ga", 0.6667, 0.1667, 0.4306], ["Ga", 0.8333, 0.5, 0.4306], ["Ga", 0.0, 0.8333, 0.4306], ["Ga", 1.0, 0.3333, 0.4306], ["N", 0.0, 0.5, 0.417], ["N", 0.1667, 0.8333, 0.417], ["N", 0.0, 0.0, 0.417], ["N", 0.1667, 0.3333, 0.417], ["N", 0.3333, 0.6667, 0.417], ["N", 0.3333, 0.1667, 0.417], ["N", 0.5, 0.5, 0.417], ["N", 0.6667, 0.8333, 0.417], ["N", 0.5, 0.0, 0.417], ["N", 0.6667, 0.3333, 0.417], ["N", 0.8333, 0.6667, 0.417], ["N", 0.8333, 0.1667, 0.417], ["Ga", 0.0, 0.5, 0.3754], ["Ga", 0.1667, 0.8333, 0.3754], ["Ga", 0.0, 0.0, 0.3754], ["Ga", 0.1667, 0.3333, 0.3754], ["Ga", 0.3333, 0.6667, 0.3754], ["Ga", 0.3333, 0.1667, 0.3754], ["Ga", 0.5, 0.5, 0.3754], ["Ga", 0.6667, 0.8333, 0.3754], ["Ga", 0.5, 0.0, 0.3754], ["Ga", 0.6667, 0.3333, 0.3754], ["Ga", 0.8333, 0.6667, 0.3754], ["Ga", 0.8333, 0.1667, 0.3754], ["N", 0.1667, 0.6667, 0.3618], ["N", 0.3333, 1.0, 0.3618], ["N", 0.1667, 0.1667, 0.3618], ["N", 0.3333, 0.5, 0.3618], ["N", 0.5, 0.8333, 0.3618], ["N", 0.5, 0.3333, 0.3618], ["N", 0.6667, 0.6667, 0.3618], ["N", 0.8333, 1.0, 0.3618], ["N", 0.6667, 0.1667, 0.3618], ["N", 0.8333, 0.5, 0.3618], ["N", 0.0, 0.8333, 0.3618], ["N", 1.0, 0.3333, 0.3618], ["H", 0.3333, 1.0, 0.3402], ["H", 0.1667, 0.1667, 0.3402], ["H", 0.3333, 0.5, 0.3402], ["H", 0.5, 0.8333, 0.3402], ["H", 0.6667, 0.6667, 0.3402], ["H", 0.6667, 0.1667, 0.3402], ["H", 0.8333, 0.5, 0.3402], ["H", 0.0, 0.8333, 0.3402], ["H", 1.0, 0.3333, 0.3402], ["Ga", 0.9936, 0.4961, 0.001], ["Ga", 0.1645, 0.8309, 0.0022], ["Ga", 0.9984, 0.9973, 0.9975], ["Ga", 0.1614, 0.326, 0.9984], ["Ga", 0.3306, 0.6638, 0.0007], ["Ga", 0.3324, 0.1641, 0.9992], ["Ga", 0.5004, 0.4996, 0.0081], ["Ga", 0.6609, 0.8299, 0.9982], ["Ga", 0.4959, 0.9972, 0.9954], ["Ga", 0.6648, 0.3286, 0.0008], ["Ga", 0.824, 0.6593, 0.003], ["Ga", 0.8283, 0.1626, 0.0079], ["N", 0.1626, 0.6605, 0.0145], ["N", 0.3345, 0.0001, 0.0133], ["N", 0.1634, 0.1615, 0.0129], ["N", 0.3284, 0.4937, 0.0134], ["N", 0.4973, 0.8332, 0.0124], ["N", 0.499, 0.3312, 0.0141], ["N", 0.6618, 0.6692, 0.016], ["N", 0.8303, 0.9954, 0.013], ["N", 0.6602, 0.1598, 0.0142], ["N", 0.8291, 0.4951, 0.0153], ["N", 0.9942, 0.8299, 0.0134], ["N", 0.9982, 0.3305, 0.0135], ["Ga", 0.1663, 0.6662, 0.0556], ["Ga", 0.3347, 0.0004, 0.0547], ["Ga", 0.1662, 0.1655, 0.0545], ["Ga", 0.331, 0.4994, 0.0559], ["Ga", 0.5003, 0.8346, 0.0542], ["Ga", 0.4996, 0.3312, 0.0562], ["Ga", 0.6674, 0.6688, 0.057], ["Ga", 0.8334, 0.9971, 0.0555], ["Ga", 0.6635, 0.165, 0.0559], ["Ga", 0.8331, 0.4993, 0.056], ["Ga", 0.9999, 0.8338, 0.0552], ["Ga", 0.0017, 0.3348, 0.0559], ["N", 0.0, 0.5, 0.0688], ["N", 0.1667, 0.8333, 0.0688], ["N", 0.0, 0.0, 0.0688], ["N", 0.1667, 0.3333, 0.0688], ["N", 0.3333, 0.6667, 0.0688], ["N", 0.3333, 0.1667, 0.0688], ["N", 0.5, 0.5, 0.0688], ["N", 0.6667, 0.8333, 0.0688], ["N", 0.5, 0.0, 0.0688], ["N", 0.6667, 0.3333, 0.0688], ["N", 0.8333, 0.6667, 0.0688], ["N", 0.8333, 0.1667, 0.0688], ["Ga", 0.0, 0.5, 0.1104], ["Ga", 0.1667, 0.8333, 0.1104], ["Ga", 0.0, 0.0, 0.1104], ["Ga", 0.1667, 0.3333, 0.1104], ["Ga", 0.3333, 0.6667, 0.1104], ["Ga", 0.3333, 0.1667, 0.1104], ["Ga", 0.5, 0.5, 0.1104], ["Ga", 0.6667, 0.8333, 0.1104], ["Ga", 0.5, 0.0, 0.1104], ["Ga", 0.6667, 0.3333, 0.1104], ["Ga", 0.8333, 0.6667, 0.1104], ["Ga", 0.8333, 0.1667, 0.1104], ["N", 0.1667, 0.6667, 0.124], ["N", 0.3333, 1.0, 0.124], ["N", 0.1667, 0.1667, 0.124], ["N", 0.3333, 0.5, 0.124], ["N", 0.5, 0.8333, 0.124], ["N", 0.5, 0.3333, 0.124], ["N", 0.6667, 0.6667, 0.124], ["N", 0.8333, 1.0, 0.124], ["N", 0.6667, 0.1667, 0.124], ["N", 0.8333, 0.5, 0.124], ["N", 0.0, 0.8333, 0.124], ["N", 1.0, 0.3333, 0.124], ["Ga", 0.1667, 0.6667, 0.1656], ["Ga", 0.3333, 1.0, 0.1656], ["Ga", 0.1667, 0.1667, 0.1656], ["Ga", 0.3333, 0.5, 0.1656], ["Ga", 0.5, 0.8333, 0.1656], ["Ga", 0.5, 0.3333, 0.1656], ["Ga", 0.6667, 0.6667, 0.1656], ["Ga", 0.8333, 1.0, 0.1656], ["Ga", 0.6667, 0.1667, 0.1656], ["Ga", 0.8333, 0.5, 0.1656], ["Ga", 0.0, 0.8333, 0.1656], ["Ga", 1.0, 0.3333, 0.1656], ["N", 0.0, 0.5, 0.1792], ["N", 0.1667, 0.8333, 0.1792], ["N", 0.0, 0.0, 0.1792], ["N", 0.1667, 0.3333, 0.1792], ["N", 0.3333, 0.6667, 0.1792], ["N", 0.3333, 0.1667, 0.1792], ["N", 0.5, 0.5, 0.1792], ["N", 0.6667, 0.8333, 0.1792], ["N", 0.5, 0.0, 0.1792], ["N", 0.6667, 0.3333, 0.1792], ["N", 0.8333, 0.6667, 0.1792], ["N", 0.8333, 0.1667, 0.1792], ["Ga", 0.0, 0.5, 0.2207], ["Ga", 0.1667, 0.8333, 0.2207], ["Ga", 0.0, 0.0, 0.2207], ["Ga", 0.1667, 0.3333, 0.2207], ["Ga", 0.3333, 0.6667, 0.2207], ["Ga", 0.3333, 0.1667, 0.2207], ["Ga", 0.5, 0.5, 0.2207], ["Ga", 0.6667, 0.8333, 0.2207], ["Ga", 0.5, 0.0, 0.2207], ["Ga", 0.6667, 0.3333, 0.2207], ["Ga", 0.8333, 0.6667, 0.2207], ["Ga", 0.8333, 0.1667, 0.2207], ["N", 0.1667, 0.6667, 0.2343], ["N", 0.3333, 1.0, 0.2343], ["N", 0.1667, 0.1667, 0.2343], ["N", 0.3333, 0.5, 0.2343], ["N", 0.5, 0.8333, 0.2343], ["N", 0.5, 0.3333, 0.2343], ["N", 0.6667, 0.6667, 0.2343], ["N", 0.8333, 1.0, 0.2343], ["N", 0.6667, 0.1667, 0.2343], ["N", 0.8333, 0.5, 0.2343], ["N", 0.0, 0.8333, 0.2343], ["N", 1.0, 0.3333, 0.2343], ["H", 0.3333, 1.0, 0.256], ["H", 0.1667, 0.1667, 0.256], ["H", 0.3333, 0.5, 0.256], ["H", 0.5, 0.8333, 0.256], ["H", 0.6667, 0.6667, 0.256], ["H", 0.6667, 0.1667, 0.256], ["H", 0.8333, 0.5, 0.256], ["H", 0.0, 0.8333, 0.256], ["H", 1.0, 0.3333, 0.256], ["O", 0.8747, 0.6694, 0.6371], ["N", 0.1331, 0.2942, 0.7866], ["La", 0.2935, 0.7653, 0.7267], ["La", 0.3781, 0.3123, 0.6695], ["O", 0.7352, 0.3601, 0.745], ["La", 0.5671, 0.1362, 0.8545], ["O", 0.1515, 0.3091, 0.9597], ["Sc", 0.741, 0.5249, 0.7217], ["O", 0.1961, 0.1755, 0.9094], ["O", 0.3146, 0.0677, 0.6891], ["Sc", 0.7222, 0.1779, 0.7237], ["Sc", 0.5774, 0.2592, 0.775], ["O", 0.5958, 0.0941, 0.7592], ["O", 0.2366, 0.252, 0.7163], ["O", 0.7313, 0.3834, 0.9095], ["O", 0.9806, 0.497, 0.9617], ["O", 0.2391, 0.3647, 0.6395], ["N", 0.6577, 0.0508, 0.6262], ["O", 0.6689, 0.789, 0.6637], ["La", 0.367, 0.4551, 0.7415], ["O", 0.4, 0.2387, 0.7596], ["N", 0.0813, 0.4086, 0.8923], ["O", 0.6354, 0.751, 0.8152], ["O", 0.1237, 0.7313, 0.8312], ["O", 0.7852, 0.8096, 0.9026], ["La", 0.7165, 0.3319, 0.6504], ["O", 0.679, 0.3192, 0.9629], ["La", 0.6076, 0.9287, 0.7879], ["La", 0.8915, 0.5685, 0.8213], ["Sc", 0.6194, 0.5944, 0.7891], ["O", 0.2221, 0.5077, 0.8366], ["O", 0.5103, 0.0134, 0.9568], ["O", 0.9672, 0.468, 0.6358], ["La", 0.9814, 0.1779, 0.9197], ["O", 0.4479, 0.1953, 0.6339], ["O", 0.8666, 0.7869, 0.8447], ["O", 0.4557, 0.1302, 0.8117], ["La", 0.0439, 0.8957, 0.6741], ["Sc", 0.8757, 0.375, 0.8855], ["O", 0.4692, 0.1077, 0.8998], ["O", 0.4576, 0.8311, 0.6902], ["Sc", 0.272, 0.0935, 0.7284], ["Sc", 0.4325, 0.6709, 0.8288], ["O", 0.8297, 0.7246, 0.6995], ["La", 0.3169, 0.271, 0.8072], ["La", 0.4816, 0.7298, 0.9248], ["O", 0.1536, 0.7494, 0.6846], ["O", 0.9667, 0.0934, 0.8712], ["La", 0.9929, 0.259, 0.8301], ["Sc", 0.9299, 0.7507, 0.884], ["La", 0.1894, 0.67, 0.8696], ["Sc", 0.835, 0.7987, 0.9427], ["Sc", 0.1999, 0.5112, 0.7915], ["Sc", 0.1579, 0.658, 0.9452], ["Sc", 0.8163, 0.5039, 0.943], ["La", 0.4086, 0.9648, 0.659], ["La", 0.2428, 0.899, 0.8013], ["O", 0.8737, 0.9136, 0.7654], ["Sc", 0.7139, 0.6276, 0.6625], ["N", 0.3079, 0.7316, 0.6329], ["La", 0.787, 0.029, 0.663], ["O", 0.1869, 0.547, 0.749], ["O", 0.6443, 0.4359, 0.8029], ["O", 0.663, 0.8109, 0.9595], ["Sc", 0.1082, 0.6705, 0.6468], ["O", 0.1763, 0.824, 0.9639], ["O", 0.9747, 0.0134, 0.6392], ["O", 0.1672, 0.8764, 0.6342], ["O", 0.3514, 0.1859, 0.9606], ["O", 0.3961, 0.4915, 0.9169], ["O", 0.0614, 0.9797, 0.7212], ["La", 0.6488, 0.7816, 0.7184], ["O", 0.2726, 0.2884, 0.8549], ["O", 0.5544, 0.9336, 0.8422], ["O", 0.1312, 0.0385, 0.8219], ["O", 0.318, 0.647, 0.962], ["O", 0.7713, 0.1637, 0.9066], ["O", 0.4126, 0.5193, 0.7959], ["O", 0.9911, 0.4596, 0.7941], ["O", 0.759, 0.6195, 0.9663], ["O", 0.5404, 0.5191, 0.6354], ["O", 0.3562, 0.7518, 0.8015], ["O", 0.2833, 0.7687, 0.9136], ["Sc", 0.3083, 0.3142, 0.9384], ["O", 0.435, 0.5383, 0.6976], ["La", 0.2664, 0.9866, 0.9264], ["Sc", 0.9639, 0.4619, 0.7512], ["N", 0.6481, 0.4354, 0.6824], ["O", 0.4267, 0.6615, 0.8725], ["O", 0.6768, 0.1666, 0.6823], ["O", 0.9528, 0.6229, 0.7364], ["O", 0.9784, 0.7702, 0.79], ["Sc", 0.2802, 0.4437, 0.879], ["La", 0.0047, 0.145, 0.7432], ["La", 0.7361, 0.8961, 0.8599], ["O", 0.9385, 0.5764, 0.8712], ["O", 0.8374, 0.0327, 0.817], ["O", 0.946, 0.7012, 0.9251], ["O", 0.8065, 0.2981, 0.8464], ["N", 0.6254, 0.5823, 0.747], ["La", 0.4192, 0.6359, 0.6569], ["O", 0.9775, 0.9833, 0.9587], ["Sc", 0.6231, 0.1813, 0.9293], ["O", 0.2131, 0.9064, 0.7515], ["Sc", 0.14, 0.0863, 0.8669], ["Sc", 0.9292, 0.9097, 0.8076], ["Sc", 0.9809, 0.8104, 0.7479], ["O", 0.128, 0.9099, 0.8832], ["O", 0.4963, 0.7795, 0.7503], ["O", 0.928, 0.2955, 0.7294], ["O", 0.7853, 0.0292, 0.7148]]}, "structure_after_r2scan": {"lattice_angstrom": [[9.567, 5.524, 0.0], [-9.567, 5.524, 0.0], [0.0, 0.0, 47.064]], "sites_fractional": [["Ga", 0.9923, 0.4872, 0.596], ["Ga", 0.1715, 0.8426, 0.5954], ["Ga", 0.0048, 0.005, 0.5996], ["Ga", 0.1808, 0.3362, 0.6019], ["Ga", 0.3255, 0.6753, 0.5959], ["Ga", 0.3532, 0.1697, 0.5989], ["Ga", 0.506, 0.5106, 0.5971], ["Ga", 0.6686, 0.8541, 0.5955], ["Ga", 0.5194, 0.0026, 0.5943], ["Ga", 0.6634, 0.3401, 0.5846], ["Ga", 0.8424, 0.6766, 0.5982], ["Ga", 0.8201, 0.1535, 0.5954], ["N", 0.1528, 0.6632, 0.582], ["N", 0.3467, 0.0026, 0.583], ["N", 0.1793, 0.1681, 0.586], ["N", 0.3356, 0.5074, 0.584], ["N", 0.4966, 0.8292, 0.5797], ["N", 0.4982, 0.3427, 0.5809], ["N", 0.6748, 0.6806, 0.5847], ["N", 0.8433, 0.0035, 0.5811], ["N", 0.671, 0.178, 0.5791], ["N", 0.8342, 0.5058, 0.5821], ["N", 0.0036, 0.841, 0.5828], ["N", 0.001, 0.323, 0.5851], ["Ga", 0.1652, 0.6667, 0.5411], ["Ga", 0.335, 0.0005, 0.5415], ["Ga", 0.1677, 0.1668, 0.5434], ["Ga", 0.3329, 0.5008, 0.5424], ["Ga", 0.4993, 0.8316, 0.5398], ["Ga", 0.4955, 0.334, 0.5396], ["Ga", 0.6682, 0.6693, 0.5424], ["Ga", 0.8354, 0.9997, 0.5406], ["Ga", 0.6673, 0.1656, 0.5386], ["Ga", 0.8373, 0.5046, 0.5401], ["Ga", 0.0002, 0.8353, 0.5417], ["Ga", 0.0013, 0.3311, 0.5425], ["N", 0.0, 0.5, 0.5274], ["N", 0.1667, 0.8333, 0.5274], ["N", 0.0, 0.0, 0.5274], ["N", 0.1667, 0.3333, 0.5274], ["N", 0.3333, 0.6667, 0.5274], ["N", 0.3333, 0.1667, 0.5274], ["N", 0.5, 0.5, 0.5274], ["N", 0.6667, 0.8333, 0.5274], ["N", 0.5, 0.0, 0.5274], ["N", 0.6667, 0.3333, 0.5274], ["N", 0.8333, 0.6667, 0.5274], ["N", 0.8333, 0.1667, 0.5274], ["Ga", 0.0, 0.5, 0.4858], ["Ga", 0.1667, 0.8333, 0.4858], ["Ga", 0.0, 0.0, 0.4858], ["Ga", 0.1667, 0.3333, 0.4858], ["Ga", 0.3333, 0.6667, 0.4858], ["Ga", 0.3333, 0.1667, 0.4858], ["Ga", 0.5, 0.5, 0.4858], ["Ga", 0.6667, 0.8333, 0.4858], ["Ga", 0.5, 0.0, 0.4858], ["Ga", 0.6667, 0.3333, 0.4858], ["Ga", 0.8333, 0.6667, 0.4858], ["Ga", 0.8333, 0.1667, 0.4858], ["N", 0.1667, 0.6667, 0.4722], ["N", 0.3333, 1.0, 0.4722], ["N", 0.1667, 0.1667, 0.4722], ["N", 0.3333, 0.5, 0.4722], ["N", 0.5, 0.8333, 0.4722], ["N", 0.5, 0.3333, 0.4722], ["N", 0.6667, 0.6667, 0.4722], ["N", 0.8333, 1.0, 0.4722], ["N", 0.6667, 0.1667, 0.4722], ["N", 0.8333, 0.5, 0.4722], ["N", 0.0, 0.8333, 0.4722], ["N", 1.0, 0.3333, 0.4722], ["Ga", 0.1667, 0.6667, 0.4306], ["Ga", 0.3333, 1.0, 0.4306], ["Ga", 0.1667, 0.1667, 0.4306], ["Ga", 0.3333, 0.5, 0.4306], ["Ga", 0.5, 0.8333, 0.4306], ["Ga", 0.5, 0.3333, 0.4306], ["Ga", 0.6667, 0.6667, 0.4306], ["Ga", 0.8333, 1.0, 0.4306], ["Ga", 0.6667, 0.1667, 0.4306], ["Ga", 0.8333, 0.5, 0.4306], ["Ga", 0.0, 0.8333, 0.4306], ["Ga", 1.0, 0.3333, 0.4306], ["N", 0.0, 0.5, 0.417], ["N", 0.1667, 0.8333, 0.417], ["N", 0.0, 0.0, 0.417], ["N", 0.1667, 0.3333, 0.417], ["N", 0.3333, 0.6667, 0.417], ["N", 0.3333, 0.1667, 0.417], ["N", 0.5, 0.5, 0.417], ["N", 0.6667, 0.8333, 0.417], ["N", 0.5, 0.0, 0.417], ["N", 0.6667, 0.3333, 0.417], ["N", 0.8333, 0.6667, 0.417], ["N", 0.8333, 0.1667, 0.417], ["Ga", 0.0, 0.5, 0.3754], ["Ga", 0.1667, 0.8333, 0.3754], ["Ga", 0.0, 0.0, 0.3754], ["Ga", 0.1667, 0.3333, 0.3754], ["Ga", 0.3333, 0.6667, 0.3754], ["Ga", 0.3333, 0.1667, 0.3754], ["Ga", 0.5, 0.5, 0.3754], ["Ga", 0.6667, 0.8333, 0.3754], ["Ga", 0.5, 0.0, 0.3754], ["Ga", 0.6667, 0.3333, 0.3754], ["Ga", 0.8333, 0.6667, 0.3754], ["Ga", 0.8333, 0.1667, 0.3754], ["N", 0.1667, 0.6667, 0.3618], ["N", 0.3333, 1.0, 0.3618], ["N", 0.1667, 0.1667, 0.3618], ["N", 0.3333, 0.5, 0.3618], ["N", 0.5, 0.8333, 0.3618], ["N", 0.5, 0.3333, 0.3618], ["N", 0.6667, 0.6667, 0.3618], ["N", 0.8333, 1.0, 0.3618], ["N", 0.6667, 0.1667, 0.3618], ["N", 0.8333, 0.5, 0.3618], ["N", 0.0, 0.8333, 0.3618], ["N", 1.0, 0.3333, 0.3618], ["H", 0.3333, 1.0, 0.3402], ["H", 0.1667, 0.1667, 0.3402], ["H", 0.3333, 0.5, 0.3402], ["H", 0.5, 0.8333, 0.3402], ["H", 0.6667, 0.6667, 0.3402], ["H", 0.6667, 0.1667, 0.3402], ["H", 0.8333, 0.5, 0.3402], ["H", 0.0, 0.8333, 0.3402], ["H", 1.0, 0.3333, 0.3402], ["Ga", 0.9949, 0.4975, 0.9998], ["Ga", 0.1653, 0.8278, 1.0], ["Ga", 0.9979, 0.997, 0.9974], ["Ga", 0.1644, 0.3259, 0.9977], ["Ga", 0.3321, 0.6629, 0.0002], ["Ga", 0.3327, 0.1628, 0.9989], ["Ga", 0.5037, 0.5011, 0.007], ["Ga", 0.6595, 0.8291, 0.9995], ["Ga", 0.4969, 0.9974, 0.9952], ["Ga", 0.666, 0.3298, 0.0002], ["Ga", 0.8236, 0.6587, 0.0026], ["Ga", 0.8294, 0.1634, 0.0071], ["N", 0.164, 0.6599, 0.0142], ["N", 0.3332, 0.9975, 0.0128], ["N", 0.1641, 0.1608, 0.0129], ["N", 0.3306, 0.4932, 0.0134], ["N", 0.4959, 0.8332, 0.0129], ["N", 0.4999, 0.3312, 0.0139], ["N", 0.6637, 0.6691, 0.0166], ["N", 0.8306, 0.9962, 0.0134], ["N", 0.6613, 0.1608, 0.014], ["N", 0.8309, 0.4956, 0.015], ["N", 0.9962, 0.8291, 0.0126], ["N", 0.0001, 0.3313, 0.0128], ["Ga", 0.1664, 0.6663, 0.055], ["Ga", 0.334, 0.9996, 0.0541], ["Ga", 0.1663, 0.1655, 0.0542], ["Ga", 0.3315, 0.4993, 0.0554], ["Ga", 0.4995, 0.8345, 0.0542], ["Ga", 0.4997, 0.3314, 0.0556], ["Ga", 0.6674, 0.6684, 0.057], ["Ga", 0.8334, 0.9976, 0.0553], ["Ga", 0.6635, 0.165, 0.0555], ["Ga", 0.8335, 0.4994, 0.0556], ["Ga", 0.0005, 0.8336, 0.0544], ["Ga", 0.002, 0.3351, 0.0553], ["N", 0.0, 0.5, 0.0688], ["N", 0.1667, 0.8333, 0.0688], ["N", 0.0, 0.0, 0.0688], ["N", 0.1667, 0.3333, 0.0688], ["N", 0.3333, 0.6667, 0.0688], ["N", 0.3333, 0.1667, 0.0688], ["N", 0.5, 0.5, 0.0688], ["N", 0.6667, 0.8333, 0.0688], ["N", 0.5, 0.0, 0.0688], ["N", 0.6667, 0.3333, 0.0688], ["N", 0.8333, 0.6667, 0.0688], ["N", 0.8333, 0.1667, 0.0688], ["Ga", 0.0, 0.5, 0.1104], ["Ga", 0.1667, 0.8333, 0.1104], ["Ga", 0.0, 0.0, 0.1104], ["Ga", 0.1667, 0.3333, 0.1104], ["Ga", 0.3333, 0.6667, 0.1104], ["Ga", 0.3333, 0.1667, 0.1104], ["Ga", 0.5, 0.5, 0.1104], ["Ga", 0.6667, 0.8333, 0.1104], ["Ga", 0.5, 0.0, 0.1104], ["Ga", 0.6667, 0.3333, 0.1104], ["Ga", 0.8333, 0.6667, 0.1104], ["Ga", 0.8333, 0.1667, 0.1104], ["N", 0.1667, 0.6667, 0.124], ["N", 0.3333, 1.0, 0.124], ["N", 0.1667, 0.1667, 0.124], ["N", 0.3333, 0.5, 0.124], ["N", 0.5, 0.8333, 0.124], ["N", 0.5, 0.3333, 0.124], ["N", 0.6667, 0.6667, 0.124], ["N", 0.8333, 1.0, 0.124], ["N", 0.6667, 0.1667, 0.124], ["N", 0.8333, 0.5, 0.124], ["N", 0.0, 0.8333, 0.124], ["N", 1.0, 0.3333, 0.124], ["Ga", 0.1667, 0.6667, 0.1656], ["Ga", 0.3333, 1.0, 0.1656], ["Ga", 0.1667, 0.1667, 0.1656], ["Ga", 0.3333, 0.5, 0.1656], ["Ga", 0.5, 0.8333, 0.1656], ["Ga", 0.5, 0.3333, 0.1656], ["Ga", 0.6667, 0.6667, 0.1656], ["Ga", 0.8333, 1.0, 0.1656], ["Ga", 0.6667, 0.1667, 0.1656], ["Ga", 0.8333, 0.5, 0.1656], ["Ga", 0.0, 0.8333, 0.1656], ["Ga", 1.0, 0.3333, 0.1656], ["N", 0.0, 0.5, 0.1792], ["N", 0.1667, 0.8333, 0.1792], ["N", 0.0, 0.0, 0.1792], ["N", 0.1667, 0.3333, 0.1792], ["N", 0.3333, 0.6667, 0.1792], ["N", 0.3333, 0.1667, 0.1792], ["N", 0.5, 0.5, 0.1792], ["N", 0.6667, 0.8333, 0.1792], ["N", 0.5, 0.0, 0.1792], ["N", 0.6667, 0.3333, 0.1792], ["N", 0.8333, 0.6667, 0.1792], ["N", 0.8333, 0.1667, 0.1792], ["Ga", 0.0, 0.5, 0.2207], ["Ga", 0.1667, 0.8333, 0.2207], ["Ga", 0.0, 0.0, 0.2207], ["Ga", 0.1667, 0.3333, 0.2207], ["Ga", 0.3333, 0.6667, 0.2207], ["Ga", 0.3333, 0.1667, 0.2207], ["Ga", 0.5, 0.5, 0.2207], ["Ga", 0.6667, 0.8333, 0.2207], ["Ga", 0.5, 0.0, 0.2207], ["Ga", 0.6667, 0.3333, 0.2207], ["Ga", 0.8333, 0.6667, 0.2207], ["Ga", 0.8333, 0.1667, 0.2207], ["N", 0.1667, 0.6667, 0.2343], ["N", 0.3333, 1.0, 0.2343], ["N", 0.1667, 0.1667, 0.2343], ["N", 0.3333, 0.5, 0.2343], ["N", 0.5, 0.8333, 0.2343], ["N", 0.5, 0.3333, 0.2343], ["N", 0.6667, 0.6667, 0.2343], ["N", 0.8333, 1.0, 0.2343], ["N", 0.6667, 0.1667, 0.2343], ["N", 0.8333, 0.5, 0.2343], ["N", 0.0, 0.8333, 0.2343], ["N", 1.0, 0.3333, 0.2343], ["H", 0.3333, 1.0, 0.256], ["H", 0.1667, 0.1667, 0.256], ["H", 0.3333, 0.5, 0.256], ["H", 0.5, 0.8333, 0.256], ["H", 0.6667, 0.6667, 0.256], ["H", 0.6667, 0.1667, 0.256], ["H", 0.8333, 0.5, 0.256], ["H", 0.0, 0.8333, 0.256], ["H", 1.0, 0.3333, 0.256], ["O", 0.8703, 0.6672, 0.6371], ["N", 0.1403, 0.2829, 0.7857], ["La", 0.283, 0.7493, 0.7282], ["La", 0.3748, 0.3019, 0.6705], ["O", 0.7333, 0.3455, 0.7432], ["La", 0.5848, 0.1616, 0.8547], ["O", 0.1576, 0.3041, 0.9594], ["Sc", 0.7417, 0.5128, 0.7211], ["O", 0.2001, 0.1549, 0.9091], ["O", 0.3116, 0.0585, 0.6897], ["Sc", 0.7176, 0.1625, 0.7228], ["Sc", 0.5794, 0.2471, 0.7741], ["O", 0.5994, 0.0824, 0.7592], ["O", 0.2345, 0.2398, 0.7165], ["O", 0.7444, 0.3884, 0.9085], ["O", 0.9838, 0.503, 0.9607], ["O", 0.2386, 0.3573, 0.639], ["N", 0.6608, 0.0128, 0.6223], ["O", 0.6671, 0.7814, 0.6646], ["La", 0.3709, 0.4431, 0.7428], ["O", 0.3989, 0.2212, 0.7591], ["N", 0.0962, 0.3965, 0.8938], ["O", 0.6483, 0.7437, 0.8148], ["O", 0.1168, 0.7141, 0.8248], ["O", 0.7416, 0.8152, 0.9074], ["La", 0.7138, 0.3227, 0.6509], ["O", 0.6863, 0.3248, 0.9626], ["La", 0.6107, 0.9234, 0.7907], ["La", 0.8906, 0.5381, 0.8222], ["Sc", 0.6518, 0.5891, 0.7883], ["O", 0.2255, 0.4907, 0.8357], ["O", 0.5152, 0.0174, 0.9568], ["O", 0.9643, 0.4645, 0.6349], ["La", 0.9841, 0.1612, 0.9201], ["O", 0.4499, 0.1877, 0.6333], ["O", 0.8738, 0.7851, 0.8489], ["O", 0.4607, 0.1212, 0.8112], ["La", 0.0395, 0.8844, 0.6743], ["Sc", 0.9005, 0.3786, 0.8878], ["O", 0.4849, 0.114, 0.9002], ["O", 0.4481, 0.8149, 0.6913], ["Sc", 0.2632, 0.0796, 0.729], ["Sc", 0.4411, 0.636, 0.8265], ["O", 0.8273, 0.7123, 0.6999], ["La", 0.3228, 0.2594, 0.8071], ["La", 0.4915, 0.7165, 0.9231], ["O", 0.1537, 0.7443, 0.6844], ["O", 0.9676, 0.0754, 0.872], ["La", 0.997, 0.2405, 0.8318], ["Sc", 0.9548, 0.7428, 0.8825], ["La", 0.224, 0.6858, 0.8638], ["Sc", 0.8225, 0.7967, 0.943], ["Sc", 0.1881, 0.4849, 0.7914], ["Sc", 0.169, 0.6441, 0.9428], ["Sc", 0.8183, 0.5093, 0.942], ["La", 0.4049, 0.9533, 0.6609], ["La", 0.2594, 0.9028, 0.8015], ["O", 0.8744, 0.9084, 0.7651], ["Sc", 0.7095, 0.6197, 0.663], ["N", 0.3076, 0.7233, 0.6332], ["La", 0.7893, 0.018, 0.6638], ["O", 0.1821, 0.5325, 0.7496], ["O", 0.6455, 0.4125, 0.8032], ["O", 0.6518, 0.8002, 0.9618], ["Sc", 0.1088, 0.6644, 0.6467], ["O", 0.1804, 0.8105, 0.962], ["O", 0.9743, 0.0049, 0.6384], ["O", 0.1657, 0.8681, 0.6341], ["O", 0.3552, 0.1801, 0.9606], ["O", 0.405, 0.4776, 0.9154], ["O", 0.0543, 0.9646, 0.7211], ["La", 0.641, 0.7704, 0.7201], ["O", 0.2651, 0.27, 0.8543], ["O", 0.5885, 0.9724, 0.8447], ["O", 0.1267, 0.0163, 0.8207], ["O", 0.3219, 0.6369, 0.9619], ["O", 0.7893, 0.1738, 0.9094], ["O", 0.4275, 0.5029, 0.795], ["O", 0.9815, 0.4299, 0.7931], ["O", 0.7509, 0.6141, 0.9667], ["O", 0.5384, 0.5139, 0.6354], ["O", 0.3784, 0.7562, 0.8092], ["O", 0.2923, 0.7585, 0.9114], ["Sc", 0.3096, 0.3016, 0.9372], ["O", 0.4371, 0.5239, 0.6975], ["La", 0.2838, 0.981, 0.9255], ["Sc", 0.9582, 0.445, 0.7504], ["N", 0.6469, 0.4235, 0.6816], ["O", 0.441, 0.6539, 0.8702], ["O", 0.6668, 0.145, 0.6805], ["O", 0.9547, 0.6111, 0.7357], ["O", 0.8839, 0.7032, 0.7894], ["Sc", 0.2851, 0.4331, 0.8783], ["La", 0.002, 0.134, 0.7437], ["La", 0.7298, 0.885, 0.8614], ["O", 0.9768, 0.5807, 0.8726], ["O", 0.8419, 0.0228, 0.8162], ["O", 0.9288, 0.7073, 0.924], ["O", 0.8301, 0.3077, 0.8484], ["N", 0.6281, 0.5683, 0.7464], ["La", 0.4155, 0.6261, 0.6581], ["O", 0.9683, 0.982, 0.9591], ["Sc", 0.6362, 0.1869, 0.9295], ["O", 0.1958, 0.8886, 0.754], ["Sc", 0.141, 0.0686, 0.8661], ["Sc", 0.9129, 0.8855, 0.8085], ["Sc", 0.9643, 0.7914, 0.7481], ["O", 0.1522, 0.8991, 0.8807], ["O", 0.4841, 0.7652, 0.7518], ["O", 0.9246, 0.2822, 0.7275], ["O", 0.7802, 0.0159, 0.7141]]}, "definitions": "The barrier for holes is the channel's valence edge less the insulator's, and that for electrons is the insulator's conduction edge less the channel's. By our own rule, the glass's valence edge passes over one filled level for every 20 anions, which in oxides usually puts it 0.2 to 0.7 eV under the highest, and with nitrogen can put it further. Its conduction edge passes over up to as many empty levels that are spread over fewer than ten atoms.", "run_times": ["r²SCAN and HSE06 on the channel's crystal (4 atoms): 11 s on 16 vCPUs (Intel Xeon).", "melt, quench and vibrations of the glass with PET-MAD, 6 runs (97 atoms): 1,010 to 1,946 s each on 4 vCPUs (AMD EPYC, Intel Xeon).", "r²SCAN relaxation of the glass in the DFT code, 6 runs (97 atoms): 165 to 887 s each on 16 vCPUs (Intel Xeon).", "levels of the glass in the DFT code, once with HSE06 and twice with dielectric-dependent PBE0, 6 runs (97 atoms): 393 to 632 s each on 16 vCPUs (Intel Xeon).", "melt and quench of the insulator on the channel with PET-MAD, 10 runs (279 atoms): 744 to 1,573 s each on 16 vCPUs (AMD EPYC, Intel Xeon).", "r²SCAN relaxation of the stack in the DFT code, 10 runs (369 atoms): 526 to 1,465 s each on 16 vCPUs (AMD EPYC, Intel Xeon)."]}